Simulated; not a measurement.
{"formula": "AcCuIrO5", "space_group": "P-1", "property": "Mössbauer parameters", "of": {"nucleus": "193Ir"}, "method": {"name": "r²SCAN", "program": "dft", "known_error": "These runs use the DFT code's usual PAW data, as the ground state did."}, "notes": ["The hyperfine field rests on the calculated magnetic order, leaves out its orbital and dipolar parts, which can be as large, and isn't given as a value. It has hardly been tested at this nucleus, and may be several times off.", "Spin–orbit coupling is left out, which can move the gradients at and beside Ir. In our tests it moved some heavy elements' by next to nothing, and Bi's in Bi₂Se₃ by over half.", "The gradients are those of the magnetic state, whose order, uneven filling of the orbitals or slight distortion can give a site a gradient or an asymmetry that the structure's symmetry forbids.", "The gradient at Ir depends on how its open d shell is filled, which spin–orbit coupling, left out here, can change. In our tests on four salts of Fe with nearly degenerate d orbitals, the splittings were mostly 1.6 to 3 times too large.", "The remaining notes are on the crystal's structure and ground state.", "The magnetic orders were compared without spin–orbit coupling, which is strong on Ir, and can change which is lowest.", "r²SCAN+U can choose the wrong magnetic order, or give one to a crystal that really has none.", "Where Cu is beyond divalent, the gap and the moments can be false: r²SCAN with a U gave both to LaCuO₃, whose films are paramagnetic metals (Wang et al., arXiv:2504.07369, 2025).", "With a U, an order of the d orbitals can distort a crystal far more than it really does."], "caution": "The crystal's structure or ground state is in some doubt; see the notes after the results.", "values": {"sites": {"Ir1": {"isomer_shift_mm_per_s": -0.07, "quadrupole_splitting_mm_per_s": -2.38, "Vzz_1e21_V_per_m2": -15.0, "asymmetry": 0.42, "Vzz_axis": "at 80° to its shortest bond (to O)", "contact_hyperfine_field_T": null}, "Ir2": {"isomer_shift_mm_per_s": -0.05, "quadrupole_splitting_mm_per_s": -2.91, "Vzz_1e21_V_per_m2": -17.8, "asymmetry": 0.61, "Vzz_axis": "at 69° to its shortest bond (to O)", "contact_hyperfine_field_T": null}}, "mean_isomer_shift_mm_per_s": -0.06}, "structure": {"cell": {"a": 5.368, "b": 5.892, "c": 7.058, "alpha": 98.06, "beta": 93.35, "gamma": 112.78}, "sites": [["Cu", "2i", 0.4177, 0.8095, 0.3081], ["Ac", "2i", 0.3145, 0.6276, 0.7807], ["Ir", "1a", 0, 0, 0], ["Ir", "1b", 0, 0, 0.5], ["O", "2i", 0.0915, 0.7208, 0.4268], ["O", "2i", 0.183, 0.0268, 0.7609], ["O", "2i", 0.2197, 0.3534, 0.0809], ["O", "2i", 0.2936, 0.9081, 0.0952], ["O", "2i", 0.3782, 0.2383, 0.4849]], "relaxed_in": "r²SCAN+U (U = 3 eV on Cu)", "starting_structure": "a calculated one from the Alexandria database"}, "ground_state": {"method": "r²SCAN+U", "program": "dft", "energy_above_hull_meV_per_atom": 11, "magnetic_order": "antiferromagnetic"}, "notes_on_the_results": {"notes": ["The parameters are for atoms at rest. Velocities are for the γ ray of 73 keV. They are calculated without the U, on the structure and in the magnetic order that r²SCAN+U gave. The splitting has the sign of eQVzz, for the ground level's tabulated quadrupole moment Q of +751 mb (Stone, IAEA, INDC(NDS)-0833, 2021). A site's number counts its element's sites in the structure's order.", "At Ir1 the calculation gives a contact hyperfine field of size 57.7 T.", "At Ir2 the calculation gives a contact hyperfine field of size 53.7 T.", "By Löwdin's projections in the DFT code, Ir1's d orbitals hold 6.76 electrons, and dxy + dx²−y² − (dxz + dyz)/2 − dz² is −0.18, with z along the axis of Vzz; Ir2's d orbitals hold 6.80 electrons, and dxy + dx²−y² − (dxz + dyz)/2 − dz² is −0.21, with z along the axis of Vzz. These counts move charge from anions to cations, so they compare only between sites with like neighbours, and to about 0.03 electron. A positive imbalance makes Vzz more positive, but uneven p orbitals, which aren't counted, often outweigh it.", "The isomer shift is against Ir metal, from the density at the nucleus by a straight line that is fitted to the measured shifts of 7 sites. So few sites make the known error itself unsure, and five of them are complex ions, which we calculated in salts of our own choice.", "The remaining notes are on the crystal's structure and ground state.", "The crystal's relaxation began in space group C2/c with 16 atoms in the primitive cell, and didn't keep that symmetry.", "The electrons with a U may settle in several states, and this is the lowest that a search found in this cell.", "The crystal has moments on Ir, which has no U, and in our tests on such compounds the gap in r²SCAN+U was typically a third of HSE06's.", "We don't give the band gap with spin–orbit coupling, which is in doubt."]}, "run_times": {"this_property": ["r²SCAN single point with electric field gradients (32 atoms, 108 k-points, spin-polarised): 61 s on 16 vCPUs (Intel Xeon).", "r²SCAN single point, 3 runs (32 atoms, spin-polarised): from 45 s (24 k-points) to 4.2 min (108 k-points) on 16 vCPUs (Intel Xeon), summing to 7.5 min.", "Together these used 2.3 vCPU-hours."]}}